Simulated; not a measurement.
{"formula": "Mn(BF4)F", "space_group": "C2/c", "property": "band gap", "method": {"name": "HSE06, without phonons or spin–orbit coupling", "program": "dft", "known_error": "We have no test on such salts of divalent manganese, and in our tests on ten ionic halides without moments, to which it gave 4 to 6 eV, HSE06 was 1.1 to 2.6 eV narrower than the measured band gap."}, "notes": ["Excitations within a partly filled d shell can absorb light far below this gap.", "Coordinates of k are in the reciprocal axes of the conventional cell.", "The remaining notes are on the crystal's structure and ground state.", "r²SCAN+U can choose the wrong magnetic order, or give one to a crystal that really has none."], "values": {"band_gap_eV": 6.09, "gap_type": "indirect", "valence_top_at": "zone-boundary point k = (1, 0, −0.5)", "conduction_bottom_at": "Γ", "least_direct_gap_eV": 6.25, "least_direct_gap_at": "Γ", "sizes_of_the_largest_moments_within_atomic_spheres_μB": {"Mn": 4.14}}, "structure": {"cell": {"a": 7.731, "b": 7.23, "c": 7.581, "beta": 119.98}, "sites": [["Mn", "4a", 0, 0, 0], ["B", "4e", 0, 0.402, 0.25], ["F", "4e", 0, 0.9201, 0.25], ["F", "8f", 0.0135, 0.2902, 0.4082], ["F", "8f", 0.1699, 0.5134, 0.3256]], "relaxed_in": "r²SCAN+U (U = 1.7 eV on Mn)", "starting_structure": "a calculated one from the Alexandria database"}, "ground_state": {"method": "r²SCAN+U", "program": "dft", "energy_above_hull_meV_per_atom": 15, "band_gap_eV": 4.94, "magnetic_order": "antiferromagnetic"}, "run_times": {"this_property": ["HSE06 single point with band energies (14 atoms, 32 k-points, bands at 2 k-points, spin-polarised): 27 s on 16 vCPUs (AMD EPYC)."]}}